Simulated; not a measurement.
{"material": "amorphous Hf₄₆Zr₂₉Ba₂₅ oxide", "nominal_atomic_percent": {"Ba": 9.09, "Hf": 16.73, "O": 63.64, "Zr": 10.55}, "how_its_cells_were_made": "The learned potential PET-MAD-S 1.6 cooled 6 melts of about 100 atoms (starting temperature 4500 K) at 99 K/ps, with its pressure corrected to DFT's, to 45% of their starting temperature, and then to 300 K in a few ps. VASP, in r²SCAN+rVV10 without spin, then relaxed each glass's atoms and volume at 0 K. Springs kept the hot anions from pairing. So fast a quench leaves more disorder than a real glass has, and the composition may really crystallise or unmix.", "cell": "Number 1 of 6. One cell's values scatter about the glass's.", "atoms_in_the_cell": {"Ba": 9, "Hf": 17, "O": 65, "Zr": 11}, "structure": {"method": "A learned potential's quench, last relaxed in r²SCAN+rVV10 by our DFT code.", "cubic_cell_side_angstrom": 11.559, "positions_angstrom": {"Ba": [[7.17, 8.21, 9.62], [10.98, 5.76, 8.58], [5.17, 4.64, 4.1], [9.47, 11.41, 8.39], [1.95, 3.21, 9.57], [4.6, 8.61, 5.89], [9.67, 9.55, 1.35], [10.95, 0.35, 4.78], [6.73, 1.0, 4.59]], "Hf": [[5.67, 1.51, 8.49], [5.45, 10.15, 2.55], [9.54, 3.89, 3.89], [1.24, 6.38, 1.16], [10.93, 3.57, 0.9], [1.75, 8.86, 3.39], [8.11, 9.24, 5.33], [5.21, 4.84, 7.86], [10.61, 7.0, 4.43], [2.23, 11.2, 7.56], [1.22, 3.38, 3.39], [7.36, 7.13, 2.86], [7.11, 11.48, 11.28], [0.37, 8.83, 6.78], [7.28, 3.44, 1.61], [4.05, 1.83, 0.96], [8.19, 3.23, 6.97]], "O": [[7.19, 8.57, 6.94], [1.2, 10.98, 2.89], [11.41, 4.88, 4.2], [9.87, 3.85, 10.74], [9.33, 2.61, 5.44], [1.81, 4.28, 7.09], [6.68, 3.44, 8.77], [4.03, 5.88, 6.53], [8.85, 10.94, 5.79], [9.49, 7.74, 6.07], [5.92, 10.27, 10.18], [2.75, 0.47, 0.01], [6.88, 1.49, 6.97], [2.26, 8.22, 1.55], [5.63, 8.11, 2.27], [4.45, 10.01, 0.81], [5.29, 3.33, 1.58], [9.08, 5.04, 7.04], [10.92, 5.69, 0.58], [1.45, 1.87, 4.75], [7.9, 1.88, 0.42], [6.44, 9.95, 4.37], [4.22, 0.05, 8.44], [7.14, 10.81, 1.66], [2.33, 1.85, 2.26], [2.6, 4.33, 4.5], [6.63, 7.02, 4.78], [9.1, 6.57, 9.92], [3.55, 9.97, 3.64], [3.42, 3.35, 11.47], [1.19, 4.31, 1.58], [1.19, 6.97, 10.83], [6.76, 5.41, 2.15], [2.59, 7.4, 4.48], [2.0, 10.66, 9.48], [4.17, 2.12, 4.76], [0.22, 10.84, 7.01], [7.39, 1.04, 9.55], [11.5, 8.5, 8.74], [7.61, 3.1, 3.51], [6.63, 4.45, 6.22], [9.31, 2.53, 8.46], [0.37, 6.78, 6.19], [7.22, 4.44, 11.28], [4.26, 4.95, 9.6], [0.11, 9.02, 4.71], [8.96, 8.38, 3.6], [1.76, 1.58, 7.67], [4.74, 0.58, 2.61], [5.17, 1.07, 10.98], [0.4, 10.13, 0.13], [9.21, 4.2, 1.79], [3.12, 0.0, 5.81], [3.39, 5.97, 0.99], [0.2, 7.36, 2.72], [4.32, 2.86, 7.65], [8.93, 5.82, 4.1], [8.68, 10.46, 10.74], [5.5, 6.84, 11.23], [2.25, 9.08, 7.06], [8.38, 7.43, 1.08], [3.33, 8.73, 10.45], [0.07, 1.79, 0.21], [10.92, 2.62, 2.87], [6.5, 6.31, 8.06]], "Zr": [[1.09, 0.29, 0.99], [8.93, 5.8, 0.07], [1.22, 8.91, 10.26], [4.83, 4.93, 11.51], [3.07, 0.53, 3.88], [7.7, 6.43, 6.45], [8.16, 2.89, 10.12], [3.98, 10.75, 10.39], [2.76, 2.61, 6.24], [2.15, 5.82, 5.77], [4.17, 7.94, 0.63]]}}, "density": {"method": "The volume that VASP's r²SCAN+rVV10 gave after the learned potential's quench.", "known_error": "It was 4% from the measured density (root mean square) in 45 oxide glasses and dense films.", "g_per_cm3": 6.79}, "thermal_conductivity": {"method": "Calculated by the harmonic theory of Allen and Feldman, in r²SCAN+rVV10 without spin, by our plane-wave PAW DFT code. That relaxed the cell's atoms again at its volume, to 0.003 eV/Å, and found its force constants by perturbation theory, at 500 eV and Γ. They were interpolated to 4×4×4 wavevectors, with the long-ranged forces of the Born charges. A mode's diffusivity sums its couplings to the others by the heat flux, and we gave that sum's delta function a Gaussian's standard deviation of 0.99 meV, which is four spacings of the lower half of the modes. The modes have Bose–Einstein statistics, and the structure is frozen at every temperature. Anharmonicity, the long free paths of sound waves, any electrons' heat and a film's interfaces are left out.", "known_error": "It usually reads low, and it failed its check on films. For about 55 bulk oxide glasses at room temperature, it gave a median 0.8 of the measured value, and 0.65 to 1.1 for eight in ten. About a quarter of those were measured as diffusivities, which we multiplied by our own heat capacities. For 19 oxide and nitride films the median was 0.8 too, but that range was 0.5 to 1.6, and it predicted the changes between one laboratory's films no better than assuming none. In–Zn and In–Ga–Zn oxides read 0.45 to 0.75, and no oxide of Hf or Zr could be checked. Other temperatures are nearly unchecked, and the cold values can be much lower still, as Si₃N₄'s was at 100 K.", "at_300_k_w_per_m_k": 0.637, "along_x_y_and_z_at_300_k_w_per_m_k": [0.584, 0.694, 0.632], "by_temperature_w_per_m_k": {"100 K": 0.341, "150 K": 0.452, "200 K": 0.535, "250 K": 0.594, "300 K": 0.637, "400 K": 0.689, "500 K": 0.718, "600 K": 0.735}}, "dielectric_response": {"method": "Perturbation theory in r²SCAN+rVV10 by our DFT code, on a shifted 2×2×2 mesh, with the ions' part from the harmonic modes at Γ. One soft mode can dominate that part in a cell.", "known_error": "These weren't themselves checked against measurements. In 356 oxide cells both constants were a median 2% above those of a method in VASP, whose static constant erred by about 25% against measured oxides. That one was 1.6 to 1.8 times too high for five of nine films with much La or Zr, and only 0.4 to 0.6 of the four highest measured constants, those of Nb₂O₅, SrTa₂O₆, LaLuO₃ and a bismuth borate.", "electronic_dielectric_constant": 3.89, "static_dielectric_constant": 18.5, "mean_born_charges_e": {"Ba": 2.83, "Hf": 4.77, "O": -2.44, "Zr": 4.75}}, "run_times": ["r²SCAN+rVV10 relaxation, perturbation theory with a field and Allen–Feldman sums in our DFT code (102 atoms): 863 s on 16 vCPUs (AMD EPYC)."]}